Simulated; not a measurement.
{"formula": "TlGaSnSe3", "space_group": "Cmcm", "property": "orbital make-up of the electronic states", "method": {"name": "r²SCAN+rVV10, with Löwdin's projections of the states", "program": "our DFT code", "known_error": "In our tests on 61 crystals, our DFT code and VASP agreed within 0.05 eV on a centre and 1 point on a share nine times in ten, but another choice of orbitals often changes a share by 10 to 60% of itself, and typically moves a centre by 0.1 eV, or by 0.3 for an early metal's d and 0.7 for a metal's p."}, "notes": ["Our DFT code projects the states on free atoms' orbitals, made orthogonal by Löwdin's method, and our own script averages over energy, so counts and shares are approximate.", "A shell's centre is the mean energy of the middle 80% of its filled states, over all its element's atoms, and its marks are the means around their 10% and 90% points. Its count includes its share of the bonds, so a formally empty shell has one too.", "Energies are from the Fermi level, and states are counted down to −17 eV. A shell may have gaps between its marks, so its centre is a mean and needn't be a level. Weight in a distant band can pull a mark far out, and the centre too.", "Densities of states are of both spins, and are converged to about 5%, except beside narrow peaks and in dips. Those at the Fermi level are averaged over about 0.1 eV, so beside a steep edge they take in its tail.", "The rest of the states lies in shells that aren't named, such as most elements' outer s, or in no orbital, as between the atoms.", "These states are calculated without spin–orbit coupling, which would split Se 4p, Sn 5p and Tl 6p."], "caution": "The crystal's structure or ground state is in some doubt; see the notes after the results.", "structure": {"cell": {"a": 4.1, "b": 14.319, "c": 11.402}, "sites": [["Tl", "4c", 0, 0.2558, 0.25], ["Ga", "4c", 0, 0.548, 0.25], ["Sn", "4a", 0, 0, 0], ["Se", "4c", 0, 0.9427, 0.25], ["Se", "8f", 0, 0.3614, 0.5753]], "relaxed_in": "r²SCAN+rVV10", "starting_structure": "a calculated one from the Open Quantum Materials Database"}, "values": {"filled_shells": {"Tl 6s": {"electrons_per_atom": 1.9, "centre_eV": -5.52, "lower_mark_eV": -7.1, "upper_mark_eV": -2.2}, "Tl 6p": {"electrons_per_atom": 0.9, "centre_eV": null, "lower_mark_eV": null, "upper_mark_eV": -1.3}, "Ga 4s": {"electrons_per_atom": 1.1, "centre_eV": -8.14, "lower_mark_eV": -14.6, "upper_mark_eV": -5.2}, "Ga 4p": {"electrons_per_atom": 1.7, "centre_eV": null, "lower_mark_eV": null, "upper_mark_eV": -2.9}, "Sn 5s": {"electrons_per_atom": 1.9, "centre_eV": -6.03, "lower_mark_eV": -8.7, "upper_mark_eV": -0.9}, "Sn 5p": {"electrons_per_atom": 1.7, "centre_eV": null, "lower_mark_eV": null, "upper_mark_eV": -2.3}, "Se 4p": {"electrons_per_atom": 4.5, "centre_eV": -3.52, "lower_mark_eV": -6.8, "upper_mark_eV": -1.7}}, "states_at_the_fermi_level_per_eV_per_atom": 0.008, "mean_states_per_eV_per_atom_in_ranges_from_the_fermi_level": {"−1.5 to 0 eV": 0.21, "−0.3 to 0 eV": 0.022, "0 to 0.3 eV": 0.018, "0 to 1.5 eV": 0.25}, "shares_at_the_fermi_level_percent": {"Se 4p": 43, "Sn 5s": 18, "Ga 4s": 11, "Ga 4p": 9, "Tl 6p": 7, "Sn 5p": 3, "the rest": 8}, "states_at_the_fermi_level_per_eV_per_atom_of_its_element": {"Tl 6s": 0.0, "Tl 6p": 0.003, "Ga 4s": 0.006, "Ga 4p": 0.005, "Sn 5s": 0.009, "Sn 5p": 0.002, "Se 4p": 0.007}}, "ground_state": {"method": "r²SCAN+rVV10", "program": "our DFT code", "energy_above_hull_meV_per_atom": 76, "magnetic_order": "none"}, "notes_on_the_results": {"notes": ["Part of Tl 6p lies far down, among the s bands, which pull its lower mark down to −14.0 eV, and can pull its centre too, which comes out at −4.92 eV, so neither is given as a value.", "Part of Ga 4p lies far down, among the s bands, which pull its lower mark down to −14.0 eV, and can pull its centre too, which comes out at −7.10 eV, so neither is given as a value.", "Part of Sn 5p lies far down, among the s bands, which pull its lower mark down to −13.1 eV, and can pull its centre too, which comes out at −4.77 eV, so neither is given as a value.", "Within 1.5 eV of the Fermi level the density of states, per eV and atom and averaged over about 0.1 eV, is highest (0.49) at the upper end of that range. Within 1.5 eV of the Fermi level it is lowest (0.005) at +0.05 eV.", "The remaining notes are on the crystal's structure and ground state.", "The ground state's bands, in r²SCAN+rVV10, touch or overlap only slightly, and that functional can close a real gap."]}, "run_times": {"this_property": ["Our DFT code, r²SCAN+rVV10 single point with density of states (12 atoms, 192 k-points, 1,734-point k-mesh for the density of states): 1.9 min on 16 vCPUs (Intel Xeon)."]}}